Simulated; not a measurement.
{"formula": "Be4B", "space_group": "P4/nmm", "property": "the elastic constants, and the bulk, shear and Young's moduli", "method": {"name": "small strains, starting from the crystal as relaxed in SCAN", "program": "VASP 6.6.1", "run_in": "SCAN", "as_run": ["VASP strained the relaxed crystal, in SCAN."], "in_general": "The cell is strained slightly along each independent direction, its atoms are relaxed, and the elastic constants are read from the stresses, in the ground state's own method and magnetic order. The moduli are Hill's means for a dense polycrystal at 0 K. They say how a perfect crystal gives at first, and nothing of when it yields or breaks. Our DFT code, VASP or ABINIT gives the forces and stresses, and our own scripts fit the constants to them. Outside our DFT code they also relax the atoms, and they correct VASP's stress for its cutoff."}, "notes": ["VASP strained the relaxed crystal, in SCAN."], "structure": {"origin_choice": 2, "cell": {"a": 3.342, "c": 7.009}, "sites": [["Be", "2a", 0.75, 0.25, 0], ["Be", "2c", 0.25, 0.25, 0.4804], ["Be", "4f", 0.75, 0.25, 0.3035], ["B", "2c", 0.25, 0.25, 0.1696]], "relaxed_in": "SCAN", "starting_structure": "a measured one from the Crystallography Open Database"}, "values": {"bulk_modulus_in_GPa": 140, "shear_modulus_in_GPa": 156, "Young's_modulus_in_GPa": 341}, "notes_on_the_results": {"notes": ["Elastic constants in GPa (atoms relaxed under strains of about 2%, x along a and y in the plane of a and b): C₁₁ = 382, C₁₂ = −12.9, C₁₃ = 52.3, C₃₃ = 315, C₄₄ = 177, C₆₆ = 113.", "A polycrystal, by Hill's mean: bulk modulus 140 GPa, shear modulus 156 GPa, Young's modulus 341 GPa, Poisson's ratio 0.09."]}, "run_times": {"this_calculation": ["The learned potential PET-OMat, finite-difference Hessian to precondition DFT's relaxation, 4 runs (10 atoms): 7 to 9 s each on 4 vCPUs (Intel Xeon), summing to 31 s.", "VASP, SCAN relaxation in a fixed cell for the elastic constants, 4 runs (10 atoms, 2,312 k-points, 3 steps): 2.6 to 3.8 min each on 16 vCPUs, summing to 12 min.", "Together these used 3.3 vCPU-hours."]}}